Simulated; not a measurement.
{"formula": "MgRuP", "space_group": "P4/nmm", "property": "relaxed structure and formation energy", "method": {"name": "r²SCAN", "program": "dft", "known_error": "On compounds other than oxides and halides in our tests, it missed measured formation enthalpies by 0.06 eV per atom and volumes by 1.6% on average. Its competing phases and elements may have used any of our builds. Put on one zero, their energies agreed within 0.13 meV per atom in nine of ten, but about one magnetic run in fifty ended in another state."}, "notes": ["A learned potential took the relaxation's first steps, and DFT finished it. No distortion of lower symmetry was looked for, except any that an order of spins or orbitals brings, so the crystal may be unstable against one.", "The hull is built from a list of measured and predicted phases of these elements, in the same method. Most of those were relaxed by a learned potential and then loosely by DFT, which in a few left the potential's cell as it was.", "In our tests the cohesive energies of 22 transition metals missed by 0.4 eV per atom on average, and a compound carries its elements' errors in proportion.", "The states at the Fermi level are averaged over about 0.1 eV.", "The formation energy is relative to hcp Mg, hcp Ru and black P (measured enthalpies usually start from red P or else from white P, which lies higher)."], "structure": {"origin_choice": 2, "cell": {"a": 4.025, "c": 5.78}, "sites": [["Mg", "2c", 0.25, 0.25, 0.3335], ["Ru", "2a", 0.75, 0.25, 0], ["P", "2c", 0.25, 0.25, 0.7818]], "relaxed_in": "r²SCAN", "before_relaxation": {"source": "a calculated one from the Alexandria database", "space_group": "P4/nmm", "origin_choice": 2, "cell": {"a": 4.05, "c": 5.824}, "sites": [["Mg", "2c", 0.25, 0.25, 0.3359], ["Ru", "2a", 0.75, 0.25, 0], ["P", "2c", 0.25, 0.25, 0.7814]]}}, "values": {"formation_energy_eV_per_atom": -0.642, "energy_above_hull_meV_per_atom": 51, "cohesive_energy_eV_per_atom": 4.44, "band_gap_eV": 0.0, "states_at_fermi_level_per_eV_per_atom": 0.52, "unenhanced_sommerfeld_coefficient_mJ_per_K2_per_mol_of_atoms": 1.21, "density_g_per_cm3": 5.55, "volume_Å3_per_atom": 15.6, "magnetic_order": "none", "dimensions_of_bonding": 3, "is_polar": false, "nearest_neighbours_Å": {"Ru–P": 2.37, "Mg–P": 2.59}, "neighbours": {"Mg": "5 P (1 at 2.59 and 4 at 2.92 Å) and 4 Ru at 2.79 Å [1 more P at 3.19 Å]", "Ru": "4 P at 2.37 Å, 4 Mg at 2.79 Å and 4 Ru at 2.85 Å [RuP₄ tetrahedron, angles 106 to 116°]", "P": "4 Ru at 2.37 Å and 5 Mg (1 at 2.59 and 4 at 2.92 Å)"}, "shortest_distances_of_other_pairs_Å": {"Mg–Mg": 3.44}, "lowest_mixture_of_other_formulas": [{"formula": "Mg3Ru5P4", "space_group": "Pm", "share_of_atoms": 0.571, "formation_energy_eV_per_atom": -0.641, "structure_is_by_analogy": true}, {"formula": "Mg3P2", "space_group": "Ia-3", "share_of_atoms": 0.238, "formation_energy_eV_per_atom": -0.824, "structure_is_from": "the Materials Project"}, {"formula": "MgRu2P", "space_group": "Cmcm", "share_of_atoms": 0.191, "formation_energy_eV_per_atom": -0.506, "structure_is_from": "Alexandria"}], "energy_above_that_mixture_meV_per_atom": 16}, "notes_on_the_results": {"notes": ["Through its 5 P, Mg shares edges with 8 Mg and 4 Ru, and corners with 4 Mg (Mg–P–Mg 154°) and 12 Ru. Through its 4 P, Ru shares edges with 4 Mg and 4 Ru, and corners with 12 Mg and 4 Ru (Ru–P–Ru 116°).", "The crystal lies 51 meV per atom above another structure of this formula, one from OQMD in space group Pnma. That structure has a formation energy of −0.694 eV per atom and 14.6 Å³ per atom, and is listed with 12 atoms in its primitive cell. On its own mesh of k-points, that structure's gap is zero in r²SCAN.", "No lower state came from starting with parallel or opposed spins."]}, "run_times": {"relaxation_and_ground_state": ["The learned potential PET-MAD, first guess at the structure, which DFT may not use (6 atoms): 12 s on 4 vCPUs (AMD EPYC).", "r²SCAN single point, 13 runs: from 7 s (6 atoms, 360 k-points, light settings) to 26 s (12 atoms, 180 k-points, spin-polarised, light settings) on 4 vCPUs (Intel Xeon), summing to 2.9 min.", "r²SCAN relaxation (6 atoms, 392 k-points, 6 steps): 14 s on 4 vCPUs (Intel Xeon).", "r²SCAN relaxation (6 atoms, 864 k-points, 4 steps): 7 s on 16 vCPUs (Intel Xeon).", "r²SCAN single point with band energies (6 atoms, 490 k-points, bands at 205 k-points): 13 s on 4 vCPUs (Intel Xeon).", "Together these used 16 vCPU-minutes."]}}